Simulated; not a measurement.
{"formula": "LaY3Mg4", "space_group": "P4/mmm", "property": "plasma frequency and Fermi velocity", "method": {"name": "r²SCAN", "program": "The DFT code and BoltzTraP2 26.3.1", "known_error": "In our tests on 28 metals, its plasma frequencies missed the measured ones by 13% in the median and were mostly too high, most of all in the magnets Fe and FeSn, at 1.7 and 2.6 times the measured."}, "notes": ["BoltzTraP2 interpolated the bands from 765 irreducible k-points. The sums over the Fermi surface are at 300 K, without spin–orbit coupling. The plasma frequency is Drude's, unscreened. All electrons are taken to have one mean free path λ, which isn't calculated. Correlations that make electrons heavier are left out.", "These are the figures of the magnetic order that is given, and can change much with that order."], "caution": "The crystal's structure or ground state is in some doubt; see the notes after the results.", "values": {"plasma_frequency_eV": 2.52, "rms_fermi_velocity_1e5_m_per_s": 2.72, "resistivity_times_mean_free_path_1e-16_ohm_m2": 23.4, "lowest_plasma_frequency_eV": 2.51, "highest_plasma_frequency_eV": 2.52, "resistivity_times_mean_free_path_along_best_axis_1e-16_ohm_m2": 22.9, "resistivity_times_mean_free_path_along_worst_axis_1e-16_ohm_m2": 23.6, "spin_polarisation_of_current_percent": 5}, "structure": {"cell": {"a": 5.435, "c": 7.75}, "sites": [["La", "1a", 0, 0, 0], ["Y", "1b", 0, 0, 0.5], ["Y", "1c", 0.5, 0.5, 0], ["Y", "1d", 0.5, 0.5, 0.5], ["Mg", "4i", 0, 0.5, 0.2584]], "relaxed_in": "r²SCAN", "starting_structure": "a calculated one from the Alexandria database"}, "ground_state": {"method": "r²SCAN", "program": "dft", "energy_above_hull_meV_per_atom": 6, "magnetic_order": "ferrimagnetic"}, "notes_on_the_results": {"notes": ["The plasma frequency is 2.51 eV in the ab plane and 2.52 along c, with a root mean square of 2.52.", "The resistivity times λ is 23.6 × 10⁻¹⁶ Ω m² in the ab plane and 22.9 along c, with a harmonic mean of 23.4.", "The mean plasma frequency is 1.82 eV for the majority spin and 1.74 eV for the minority spin, which add in squares. In these sums the two spins have 0.43 and 0.50 states per eV and atom, with root-mean-square velocities of 2.89 and 2.57 × 10⁵ m/s. With one relaxation time, the current's spin polarisation is 5%, in favour of the majority spin.", "The remaining notes are on the crystal's structure and ground state.", "Only some starts reach its moments, and DFT often gives such a metal moments that the real one lacks, so this one's may not be real."]}, "run_times": {"this_property": ["r²SCAN single point with band energies, 9 runs (16 atoms, 200 k-points, spin-polarised): from 31 s (bands at 30 k-points) to 1.9 min (bands at 765 k-points) on 16 vCPUs (AMD EPYC), summing to 9.9 min.", "BoltzTraP2, band interpolation and Boltzmann transport, 5 runs (16 atoms): from 3 s (30 bands, 30 irreducible k-points) to 11 s (32 bands, 765 irreducible k-points) on 4 vCPUs (Intel Xeon), summing to 27 s.", "Together these used 2.7 vCPU-hours."]}}